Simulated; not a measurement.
{"formula": "LiBaAs", "space_group": "P-6m2", "property": "doping limits", "method": {"name": "r²SCAN+rVV10 supercells of the charged native defects, at one k-point, corrected for their size, and set against HSE06's band edges", "program": "VASP 6.6.1, with our DFT code for the band edges and the permittivity, and pydefect 0.10.1 for the correction", "known_error": "Where two crystals' limits differed by 0.75 eV or more, the one with the lower value had reached the higher measured carrier density in 26 of 26 p-type pairs, mostly against three oxides, and 36 of 47 n-type ones, and in wide gaps the limits can be too hopeful by 0.7 eV or more."}, "notes": ["The limits are from vacancies of Li, Ba and As; interstitial Li, Ba and As; the antisites As on Li, As on Ba, Li on As, Ba on As, Ba on Li and Li on Ba. Net charges are in brackets, with any spin. With its electrons paired, each is taken at its usual charges, or, if it has none, at growing charges of both signs, up to one that is too great for it, and beyond 4 only as far as its ions' full charges lead. Unpaired electrons are tried where one of those states has a level for them. A listed state needn't be the defect's stable one anywhere in the gap, and at a high charge may include carriers that the host traps beside it. The supercell has 48 atoms, and its images lie 11.9 Å apart. There, at one mean-value k-point, away from Γ, VASP relaxed 100 defect structures with PBEsol, and then, with r²SCAN+rVV10, each defect's best at each charge that it held. A relaxation stops, often at its first step in the second functional, once it is predicted to gain under 4 meV more in the first or 8 meV in the second, and that gain is counted. One that runs out of steps may have up to 50 meV left. The size correction (after Kumagai and Oba) uses a static permittivity of 14 to 31 by axis.", "A limit is the Fermi level at which the first of these native defects costs nothing, and says nothing of whether a dopant dissolves or is shallow.", "The remaining notes are on the crystal's structure and ground state.", "A real form can lie above another if it is made at high pressure or temperature. DFT can also misrank two forms, as r²SCAN puts rutile above anatase, and hcp Co above bcc."], "caution": "The crystal's structure or ground state is in some doubt; see the notes after the results.", "structure": {"cell": {"a": 4.506, "c": 4.571}, "sites": [["Li", "1a", 0, 0, 0], ["Ba", "1d", "1/3", "2/3", 0.5], ["As", "1e", "2/3", "1/3", 0]], "relaxed_in": "r²SCAN+rVV10", "starting_structure": "a calculated one from the Materials Project"}, "values": {"host_band_gap_eV": 1.22, "p_type_limit_above_valence_band_eV": -0.28, "n_type_limit_below_conduction_band_eV": -0.62, "growth_for_these_limits": "the best for each doping"}, "ground_state": {"method": "r²SCAN+rVV10", "program": "our DFT code", "energy_above_hull_meV_per_atom": 44, "magnetic_order": "none"}, "notes_on_the_results": {"notes": ["Aligned by the mean electrostatic potential, HSE06's valence-band top lies 0.24 eV below r²SCAN+rVV10's, and its conduction-band bottom 0.09 eV above r²SCAN+rVV10's, whose gap is 0.89 eV with the supercell's settings. The chemical potentials are bounded by the crystal's competing phases, calculated in our DFT code with r²SCAN+rVV10 at 0 K. Any lower form of its own formula is ignored.", "p-type limit: −0.28 eV, counted from the valence-band top into the gap, and so inside the band. Only with the Fermi level there would the As vacancy (3+) cost nothing. By HSE06's edges that is too near the edge to tell whether p-type doping is hindered. This is in the growth that favours p-type doping most, with chemical potentials, counted from the elements at 0 K, of −0.67 eV for Li, −1.29 eV for Ba and −1.48 eV for As, in equilibrium with solid Li₄BaAs₂ from OQMD and solid Ba₅As₄ (structure by analogy). The limit depends on how stable solid Li₄BaAs₂ and solid Ba₅As₄ really are, for which only a predicted structure was used.", "In that growth, with the Fermi level at the valence-band top, the formation energies, in the order in which the donors would pin it, are 0.85 eV for the As vacancy (3+), 0.82 eV for the As vacancy (2+, spin 1/2), 0.91 eV for As on Li (2+), 2.44 eV for Li on As (4+), 1.83 eV for Li on As (3+, spin 1/2), 3.14 eV for Ba on As (5+), 1.95 eV for interstitial As (3+), 2.66 eV for Ba on As (4+, spin 1/2), 0.69 eV for interstitial Li (+), 1.85 eV for interstitial As (2+, spin 1/2), 0.98 eV for As on Li (+, spin 1/2), 3.11 eV for Ba on As (3+, spin 1), 2.14 eV for Li on As (2+), 2.30 eV for interstitial Ba (2+), 1.38 eV for Ba on Li (+), 1.52 eV for the As vacancy (+), 1.75 eV for interstitial As (+), 3.77 eV for Ba on As (2+, spin 1/2), 2.85 eV for Li on As (+, spin 1/2), 3.18 eV for interstitial Ba (+, spin 1/2), 3.36 eV for As on Ba (+) and 4.68 eV for Ba on As (+, spin 2). Where a defect costs more at a greater charge, by these energies it never takes that charge with the Fermi level in the gap. Around the As vacancy (3+), its 3 nearest Li (at first 2.60 Å away) move about 0.4 Å outwards.", "n-type limit: −0.62 eV, counted from the conduction-band bottom into the gap, and so inside the band. Only with the Fermi level there would the Li vacancy (−) cost nothing. This is in the growth that favours n-type doping most, with chemical potentials, counted from the elements at 0 K, of −0.08 eV for Li, −0.12 eV for Ba and −3.24 eV for As, in equilibrium with solid Li₄BaAs₂ from OQMD and solid Ba₅As₃ from the Materials Project. The limit depends on how stable solid Li₄BaAs₂ really is, for which only a predicted structure was used.", "In that growth, with the Fermi level at the conduction-band bottom, the formation energies, in the order in which the acceptors would pin it, are 0.62 eV for the Li vacancy (−), 2.04 eV for Li on As (2−, spin 1), 2.38 eV for the Ba vacancy (2−), 6.29 eV for As on Ba (5−), 1.56 eV for Li on Ba (−), 4.72 eV for Ba on As (3−), 1.65 eV for Li on As (−, spin 3/2), 3.33 eV for Ba on As (2−, spin 3/2), 5.35 eV for As on Ba (3−), 4.03 eV for As on Li (2−), 5.24 eV for As on Ba (2−, spin 1/2), 3.06 eV for interstitial As (−), 3.23 eV for Ba on As (−, spin 1), 3.82 eV for As on Li (−, spin 1/2) and 5.22 eV for As on Ba (−). Where a defect costs more at a greater charge, by these energies it never takes that charge with the Fermi level in the gap. Around the Li vacancy (−), its 3 nearest As (at first 2.60 Å away) move about 0.15 Å outwards.", "As on Li (4+), As on Li (3+), As on Ba (3+) and As on Ba (2+) are left out, since each doesn't hold that charge here, and takes electrons from the valence band or from distant atoms. The As vacancy (3−), the As vacancy (−), the As vacancy (2−), interstitial As (3−), interstitial As (2−), As on Li (4−), As on Li (3−), As on Ba (4−), Li on As (4−) and Li on As (3−) are left out, since each doesn't hold that charge here, and gives electrons to the conduction band or to distant atoms. Whether a defect holds a charge was tested only in PBEsol or r²SCAN, so a state that is left out might be held with the Fermi level between r²SCAN's band edge and HSE06's. Both limits lie beyond r²SCAN's own band edges, so such a state could pin the Fermi level sooner. A hole or an electron in a wide orbital that is made of a band's own states is taken to move with that band's edge from r²SCAN to HSE06. The formation energies above include that change, which is 0.18 eV for Li on As (2−, spin 1), 0.09 eV for Li on As (−, spin 3/2), 0.09 eV for Ba on As (−, spin 1), 0.18 eV for Ba on As (3−) and 0.18 eV for Ba on As (2−, spin 3/2).", "The remaining notes are on the crystal's structure and ground state.", "The crystal lies 44 meV per atom above another structure of this formula, one built by analogy with a form of LiBaP, in space group P6_3/mmc.", "At its size, the gap in r²SCAN+rVV10 is typically 20 to 40% too narrow, by our tests, and can be under half the real one."]}, "run_times": {"this_property": ["Our DFT code, r²SCAN single point, 2 runs (3 atoms): 7 s (5×5×5 k-mesh) and 7 s (8×8×8 k-mesh) on 4 vCPUs (AMD EPYC).", "Our DFT code, r²SCAN single point with band energies, 2 runs (3 atoms, 7×7×7 k-mesh): 7 s (bands at 3 k-points) and 11 s (bands at 133 k-points) on 4 vCPUs (AMD EPYC).", "Our DFT code, HSE06 single point with band energies (3 atoms, 6×6×6 k-mesh, bands at 1 k-point): 21 s on 16 vCPUs (AMD EPYC).", "Our DFT code, r²SCAN single point with band energies (3 atoms, 7×7×7 k-mesh, bands at 4 k-points): 8 s on 4 vCPUs (Intel Xeon).", "Our DFT code, r²SCAN DFPT Γ-point phonons, permittivity and Born charges with their ground state (3 atoms, 7×7×7 k-mesh, further k-points of its own for the field's response): 59 s on 4 vCPUs (Intel Xeon).", "pydefect, finite-size charge corrections, 145 runs: 2 to 3 s each on 4 vCPUs (AMD EPYC), summing to 5.3 min.", "Its runs, timed or not, include those on the perfect crystal, and any on an element, but not those behind its hull of competing phases."]}}